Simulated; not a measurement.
{"formula": "CsBi4Te6", "space_group": "C2/m", "property": "relaxed structure and ground state", "method": {"name": "vdW-DF3-opt2", "program": "VASP 6.6.1", "in_general": "The crystal is relaxed with density functional theory in VASP, a plane-wave PAW code, using vdW-DF3-opt2, a nonlocal van der Waals functional, with spin. DFT starts from a learned potential's guess (PET-MAD or PET-OMat) where that lies near the starting structure, and from the starting structure too where the guess goes far. A few collinear magnetic orders are tried wherever a moment survives, and the relaxation keeps the starting symmetry unless such an order lowers it. All this is at 0 K, for perfectly ordered crystals, without zero-point energy, spin–orbit coupling or a Hubbard U. VASP gives the energies, forces and stresses, and our own optimiser moves the atoms and the cell, with the stress corrected for the finite cutoff.", "caveats": ["Spin–orbit coupling, which is left out, may narrow or close this gap. In our tests on 266 insulators with bismuth, pooled over methods from PBE and r²SCAN to hybrids and G₀W₀, it took 0.45 eV off the gap in the median, and up to 1.7."]}, "values": {"volume_Å3_per_atom": 36.97, "density_g_per_cm3": 7.08, "formation_energy_eV_per_atom": -0.365, "band_gap_eV": 0.31, "least_direct_gap_eV": 0.36, "magnetic_order": "none"}, "structure": {"cell": {"a": 52.018, "b": 4.415, "c": 14.456, "beta": 101.48}, "sites": [["Cs", "4i", 0.0541, 0, 0.0107], ["Cs", "4i", 0.3131, 0, 0.9827], ["Bi", "4i", 0.0149, 0, 0.2917], ["Bi", "4i", 0.0403, 0, 0.6382], ["Bi", "4i", 0.1359, 0, 0.2499], ["Bi", "4i", 0.1632, 0, 0.5919], ["Bi", "4i", 0.2642, 0, 0.2408], ["Bi", "4i", 0.2875, 0, 0.5893], ["Bi", "4i", 0.3848, 0, 0.2215], ["Bi", "4i", 0.4107, 0, 0.5613], ["Te", "4i", 0.0801, 0, 0.2858], ["Te", "4i", 0.1048, 0, 0.6017], ["Te", "4i", 0.1245, 0, 0.9229], ["Te", "4i", 0.202, 0, 0.2552], ["Te", "4i", 0.2251, 0, 0.5761], ["Te", "4i", 0.2392, 0, 0.9026], ["Te", "4i", 0.3241, 0, 0.2565], ["Te", "4i", 0.3466, 0, 0.573], ["Te", "4i", 0.3784, 0, 0.8923], ["Te", "4i", 0.4421, 0, 0.2159], ["Te", "4i", 0.4672, 0, 0.5354], ["Te", "4i", 0.4926, 0, 0.8564]], "relaxed_in": "vdW-DF3-opt2", "starting_structure": "a measured one from the Crystallography Open Database", "before_relaxation": {"space_group": "C2/m", "cell": {"a": 51.68, "b": 4.385, "c": 14.458, "beta": 101.48}, "sites": [["Cs", "4i", 0.0544, 0, 0.0091], ["Cs", "4i", 0.313, 0, 0.984], ["Bi", "4i", 0.015, 0, 0.2875], ["Bi", "4i", 0.0395, 0, 0.636], ["Bi", "4i", 0.1362, 0, 0.2502], ["Bi", "4i", 0.1627, 0, 0.5917], ["Bi", "4i", 0.2647, 0, 0.2411], ["Bi", "4i", 0.2876, 0, 0.5888], ["Bi", "4i", 0.3856, 0, 0.2222], ["Bi", "4i", 0.4115, 0, 0.5632], ["Te", "4i", 0.0799, 0, 0.2845], ["Te", "4i", 0.1043, 0, 0.6001], ["Te", "4i", 0.1235, 0, 0.921], ["Te", "4i", 0.202, 0, 0.2563], ["Te", "4i", 0.2249, 0, 0.5766], ["Te", "4i", 0.2396, 0, 0.9015], ["Te", "4i", 0.3245, 0, 0.2572], ["Te", "4i", 0.3467, 0, 0.5726], ["Te", "4i", 0.3772, 0, 0.891], ["Te", "4i", 0.4426, 0, 0.2194], ["Te", "4i", 0.4678, 0, 0.5388], ["Te", "4i", 0.4924, 0, 0.8594]]}}, "measured": ["Measured at an unlisted temperature: a = 51.680 Å, b = 4.385 Å, c = 14.458 Å and β = 101.48° (Lin et al., Dalton Transactions, 2016; COD 7039715). The relaxed volume is 1.3% larger. In the measured cell, the relaxed fractional coordinates put every atom within 0.07 Å of its measured place."], "notes_on_the_results": {"notes": ["Relaxed CsBi₄Te₆: space group C2/m, 44 atoms in the primitive cell, 36.97 Å³ per atom, 7.08 g/cm³", "Neighbours: Cs1 has 10 Te at 3.94 to 4.15 Å. Cs2 has 9 Te at 3.79 to 4.10 Å. Bi1 and Bi2 have 5 Te at 3.04 to 3.50 Å and 1 Bi at 3.23 Å. Bi3 and Bi5 have 6 Te at 3.01 to 3.42 Å. Bi4, Bi6, Bi7 and Bi8 have 6 Te at 3.00 to 3.37 Å [BiTe₆ octahedron, uneven bonds, angles 83 to 95°]. Te1 and Te7 have 4 Bi at 3.05 to 3.41 Å and 1 Cs at 3.89 to 3.94 Å. Te2, Te5 and Te8 have 6 Bi at 3.07 to 3.50 Å. Te3 and Te9 have 2 Bi at 3.01 Å (94° apart), 2 Te at 3.49 Å and 3 Cs at 3.88 to 4.15 Å. Te4 has 4 Bi (2 at 3.12, 1 at 3.28 and 1 at 3.42 Å) and 2 Cs at 4.03 Å. Te6 has 2 Bi at 3.01 Å (94° apart) and 3 Cs (1 at 3.79 and 2 at 4.10 Å). Te10 has 3 Bi (1 at 3.00 and 2 at 3.06 Å) and 2 Cs at 3.99 Å. Te11 has 5 Bi (1 at 3.04, 2 at 3.31 and 2 at 3.33 Å). Te12 has 2 Bi at 3.04 Å (93° apart) and 4 Cs (2 at 4.04 and 2 at 4.15 Å).", "DFT ends in this structure both from the starting structure and from a learned potential's guess.", "Formation energy: −0.365 eV per atom, from bcc Cs (space group Im-3m), rhombohedral Bi (space group R-3m) and trigonal Te (space group P3_121).", "Magnetism: no moments survive from a start with parallel spins.", "Band gap (vdW-DF3-opt2): 0.31 eV, indirect, from Γ to a point near k = (0.17, 0, −0.18). At their nearest, the two edges' k-points lie 0.08 Å⁻¹ apart. The least direct gap is 0.36 eV, at a point near k = (0.52, 0, −0.04). Spin–orbit coupling, which is left out, may narrow or close this gap. In our tests on 266 insulators with bismuth, pooled over methods from PBE and r²SCAN to hybrids and G₀W₀, it took 0.45 eV off the gap in the median, and up to 1.7. Here k is in the reciprocal axes of the conventional cell."]}, "run_times": {"this_calculation": ["The learned potential PET-MAD, first guess at the structure, which DFT may not use (44 atoms): 12 s on 4 vCPUs (AMD EPYC).", "VASP, vdW-DF3-opt2 single point, 2 runs (44 atoms, 10 k-points, spin-polarised, light settings): 17 to 19 min each on 32 vCPUs (Intel Xeon).", "The learned potential PET-OMat, finite-difference Hessian to precondition DFT's relaxation, 3 runs (44 atoms): 13 to 21 s each on 4 vCPUs, summing to 49 s.", "VASP, vdW-DF3-opt2 relaxation, 3 runs (44 atoms): from 55 min (10 k-points, 4 steps) to 3.3 h (20 k-points, 7 steps) on 32 vCPUs, summing to 6.8 h.", "VASP, vdW-DF3-opt2 single point with band energies (44 atoms, 40 k-points, bands at 94 k-points): 2.1 h on 32 vCPUs (Intel Xeon).", "Together these used 305 vCPU-hours."]}}